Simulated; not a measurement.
{"step": "O2* → 2 O*", "face": "TiN(100)", "about": "Part of a network of reactions for the thermal atomic layer deposition of TiN on itself. The slab was cut from the crystal at rev-vdW-DF2's lattice (a = 4.230 Å), and is 6.4 Å thick, with its lowest 50% of atoms held and N and Ti outermost. In rev-vdW-DF2 it had the lowest surface energy of 6 endings with the film's own formula, of 6 low-index faces that aren't polar, each in its smallest cell. In rev-vdW-DF2's tests of this slab with Cl, CO and an adatom, a finer k-mesh than the energies' moved an energy of adsorption by up to 0.03 eV (1.4%), a wider cell (where the site was the same) by 0.010 eV (0.5%), and more held layers by 0.12 eV (6.2%), where the percentages are of those energies' mean size. Its low work function can bring the program's warning of density in the vacuum, but 7.5 Å more vacuum moved the energies of NH₃, NH₂ and Br by under 0.001 eV (0.1% of their binding). Vibrations are taken on a rigid slab, so by the reduced mass the stretch of a bond to one of its N, other than H's, can be a quarter or more too low.", "method": "Plane-wave PAW DFT in our DFT code. rev-vdW-DF2 made the structures and vibrations, from starts that learned potentials proposed, and r²SCAN+rVV10, optB88-vdW and RPBE are single points on those structures. optB88-vdW is close kin to rev-vdW-DF2, so their agreement shows little, and RPBE has no dispersion, so it binds large fragments too weakly. A star marks what is adsorbed. Each fragment is alone in its cell on a clean face, where a film that grows is crowded and rough. Energies are electronic, with no zero-point energy unless they say so. The slab is Ti48N48, with its lowest 48 atoms held, in a cell of 1.07 nm² by 22.5 Å, with a dipole correction. Its k-mesh is 2×2 shifted for structures and 3×3 for energies, which are extrapolated from a Gaussian smearing of 0.2 eV. Each energy had a search for lower electronic states. rev-vdW-DF2's also tested for a magnet, and the other methods have spin only where it found one. Wavenumbers are with the slab held still, so by the reduced mass the stretch of a bond to one of its atoms is too low, by up to about half where that atom is much the lighter. Reactants and products are each at their lowest found, and apart, from runs that aren't among those timed here. For a metal complex that any cycle doses, a whole silane, H2, O2, O3 and N2O, that is only among the forms in which it lands from the gas. Free molecules and solids were relaxed in rev-vdW-DF2 too, in cells and meshes of their own, and each method has one cutoff for them and the slab. Atoms count as bonded within 1.22 times the sum of their covalent radii plus 0.1 Å, and hollows of different stacking aren't told apart.", "search": "The learned potential PET-MAD began 18 scans and 40 guesses with the bonds half made, and refined the lowest, which it also tried at 24 other places. DFT tried 1 of the lowest paths, and a lower one may exist. Moves between sites and conformers are taken to be faster than the step. One calculator jumped between all these structures, which is the likely cause of any warning on its trajectory's energy.", "known_errors": ["Against 15 barriers of small molecules on Ru, Rh, Ir and NiAl, derived from measurements (three are those of functionals that match molecular beams, one of them RPBE), the mean absolute error was 0.41 eV (46% of the mean size) in rev-vdW-DF2, 0.50 (55%) in r²SCAN+rVV10, 0.35 (39%) in optB88-vdW and 0.16 (18%) in RPBE. On average rev-vdW-DF2 put the 7 from the gas 0.56 eV (77%) too low, the 5 splittings on the surface 0.29 eV (31%) too low and the 3 recombinations 0.28 eV (22%) too high. In rev-vdW-DF2, 29 differences between them of over 0.2 eV (0.87 on average) were 58% off, and 86% had the right sign. So rev-vdW-DF2 missed our pass mark (0.2 eV and 25%, with differences under 50% off and 85% right in sign). RPBE met it. Trends between faces are barely tested. No measured case had a halogen, a precursor or a large ligand, or was on Mo or a silicide.", "A random 162 steps were searched again on PET-MAD alone, about three times as hard and from another seed. In rev-vdW-DF2 its top was over 0.1 eV lower (about 14% of a typical barrier) in 24, and that much higher in 11. Only 10 of the lower ones were converged saddles that lead to the products, and those were at most 0.5 eV lower.", "As a test of the program alone, VASP made r²SCAN+rVV10 single points on the same structures for 1099 steps of smaller fragments without spin. Its barriers differed from our DFT code's by a mean 0.004 eV (0.6% of their mean size), and by at most 0.03."], "outcome": "In DFT a rough band between a minimum of the reactants and one of the products showed no saddle above both, so the top is the highest minimum on it.", "top_above_the_reactants_eV": {"rev-vdW-DF2": 0.0, "r²SCAN+rVV10": 0.0, "optB88-vdW": 0.01, "RPBE": 0.01, "range": "0.01 eV, of values near zero (0.01 eV without RPBE)"}, "top_above_the_free_molecule_eV": {"rev-vdW-DF2": -3.03, "r²SCAN+rVV10": -3.19, "optB88-vdW": -3.19, "RPBE": -2.39, "range": "0.80 eV, 27% of their mean size (0.16 eV without RPBE)", "signs": "agree"}, "reaction_energy_eV": {"rev-vdW-DF2": -3.04, "r²SCAN+rVV10": -3.39, "optB88-vdW": -3.22, "RPBE": -3.46, "range": "0.42 eV, 13% of their mean size (0.35 eV without RPBE)", "signs": "agree"}, "rates": {"about": "By transition-state theory, at kT/h over the highest in free energy of the top and the two sides, with no tunnelling, diffusion or count of equivalent paths. Where two fragments meet, a constant is per site, and is to be multiplied by both coverages. The adsorbate's atoms vibrate harmonically on a rigid slab, with imaginary modes and those under 50 cm⁻¹ raised to that, which understates the entropy of what is loosely bound.", "°C": [200, 300, 400], "forward": {"rev-vdW-DF2_zero_point_change_to_the_top_eV": 0.0, "rev-vdW-DF2_prefactor_over_the_top_at_300_°C_per_s": "1.2e+13", "log10_rate_constant_per_s": {"rev-vdW-DF2": [13.0, 13.1, 13.1], "r²SCAN+rVV10": [13.0, 13.0, 13.1], "optB88-vdW": [12.9, 13.0, 13.1], "RPBE": [12.9, 13.0, 13.1], "range": [0.1, 0.1, 0.0], "range_without_RPBE": [0.1, 0.1, 0.0]}}, "backward": {"rev-vdW-DF2_zero_point_change_to_the_top_eV": 0.01, "rev-vdW-DF2_prefactor_over_the_top_at_300_°C_per_s": "3.7e+12", "log10_rate_constant_per_s": {"rev-vdW-DF2": [-20.0, -14.3, -10.3], "r²SCAN+rVV10": [-23.7, -17.3, -12.8], "optB88-vdW": [-22.0, -15.9, -11.6], "RPBE": [-24.5, -18.0, -13.4], "range": [4.5, 3.7, 3.1], "range_without_RPBE": [3.7, 3.0, 2.5]}}, "from_the_gas": {"about": "Of an ideal gas that is trapped at every collision, and then either leaves or takes this step, on 15 sites a nm².", "collisions_per_site_and_s_at_10_Pa": [14000.0, 13000.0, 12000.0], "log10_chance_per_collision": {"rev-vdW-DF2": [0.0, 0.0, 0.0], "r²SCAN+rVV10": [0.0, 0.0, 0.0], "optB88-vdW": [0.0, 0.0, 0.0], "RPBE": [0.0, 0.0, 0.0], "range": [0.0, 0.0, 0.0], "range_without_RPBE": [0.0, 0.0, 0.0]}}}, "in_rev-vdW-DF2": {"apart": {"O2*": "O to 1 Ti (×2)", "O*": "O to 1 Ti"}, "along_the_path": {"before": {"eV_against_the_top_on_the_structures_mesh": 0.0, "parting_O1–O2_Å": 1.42, "bonded": "O to 1 Ti (×2)"}, "top": {"eV_against_the_top_on_the_structures_mesh": 0.0, "parting_O1–O2_Å": 1.42, "bonded": "O to 1 Ti (×2)"}, "after": {"eV_against_the_top_on_the_structures_mesh": -2.53, "parting_O1–O2_Å": 3.34, "bonded": "O to 1 Ti (×2)"}}, "at_the_top": {"bonds_to_the_slab_Å": {"O1–Ti(s)": [1.93], "O2–Ti(s)": [1.93]}, "own_bonds_Å": {"O1–O2": 1.42}, "bader_charge_e": -1.05, "bader_charges_e": {"O1": -0.53, "O2": -0.53}, "work_function_eV": {"clean": 3.17, "with_it": 4.0}, "d_band_centre_of_the_bonded_atoms_when_clean_eV": 0.79, "largest_move_of_a_slab_atom_Å": 0.27, "wavenumbers_cm-1": "180 250 310 420 450 845", "structure_Å": "O1 0.00 0.00 1.89; O2 0.78 1.18 1.89; Ti(s) -0.42 -0.62 0.11; Ti(s) 1.20 1.81 0.11"}}, "run_times": ["a search for a fragment's poses with the learned potential PET-MAD (98 atoms): 138 s on 16 vCPUs (AMD EPYC).", "a search for a step's saddles with the learned potential PET-MAD (98 atoms): 1,876 s on 16 vCPUs (Intel Xeon).", "rev-vdW-DF2 search for a saddle and its ends in our DFT code, with the learned potential PET-MAD choosing the steps (98 atoms): 1,038 s on 16 vCPUs (Intel Xeon).", "rev-vdW-DF2 relaxation of a slab in our DFT code (96 atoms): 72 s on 16 vCPUs (Intel Xeon).", "rev-vdW-DF2 single point on a slab in our DFT code, with a search for lower electronic states, 3 runs (96 to 98 atoms): 50 to 882 s each on 16 vCPUs (AMD EPYC, Intel Xeon).", "r²SCAN+rVV10 single point on a slab in our DFT code, with a search for lower electronic states, 2 runs (96 to 98 atoms): 131 to 150 s each on 16 vCPUs (AMD EPYC).", "optB88-vdW single point on a slab in our DFT code, with a search for lower electronic states, 2 runs (96 to 98 atoms): 105 to 189 s each on 16 vCPUs (Intel Xeon).", "RPBE single point on a slab in our DFT code, with a search for lower electronic states, 2 runs (96 to 98 atoms): 47 to 56 s each on 16 vCPUs (Intel Xeon).", "rev-vdW-DF2 force constants of an adsorbate by finite differences in our DFT code (98 atoms): 202 s on 16 vCPUs (AMD EPYC)."]}